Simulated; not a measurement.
{"formula": "MoTe2", "space_group": "P-6m2", "property": "phonon spectrum", "method": {"name": "harmonic phonons by finite displacements in r²SCAN+rVV10", "program": "Our DFT code for the forces and phonopy 4.13 for the interpolation, with our own scripts for the force constants and sums", "known_error": "In our tests of r²SCAN, 11 of 136 crystals with a measured structure had an imaginary mode, and in 7 crystals whose lowest mode was at 20i to 73i cm⁻¹, VASP's lay within 9 cm⁻¹ of it."}, "notes": ["The force constants are from frozen waves at 8 distinct wavevectors, on a superlattice that is at least 14 Å across.", "The LO–TO splitting is from Born charges and ε∞ found by perturbation theory in our DFT code with r²SCAN.", "The optical frequencies at Γ are without the shift of the longitudinal modes.", "The zone's boundary is listed only where a wave doubles the cell.", "The dispersion's lines are in the reciprocal axes of the conventional cell, and run from Γ up to the wave that doubles the primitive cell. A point with * is interpolated, which is least sure for the lowest branches, and can make a real mode imaginary. At ζ = 0 the longitudinal modes have their shift for that direction.", "A negative frequency is an imaginary one.", "The values leave out spin–orbit coupling.", "The remaining notes are on the crystal's structure and ground state.", "Without spin–orbit coupling, a narrow gap in r²SCAN+rVV10 of a compound of Sb, Te, Hg or Tl can be too wide as well as too narrow.", "With spin–orbit coupling a gap in r²SCAN+rVV10 is usually too narrow, so it needn't be nearer the real one than the gap without."], "caution": "Some of these results are doubtful; see the notes after them.", "values": {"has_imaginary_modes": true, "most_imaginary_frequency_cm-1": -14, "most_imaginary_at": "A", "highest_frequency_cm-1": 294, "optical_frequencies_at_gamma_cm-1": [118, 118, 176, 239, 239, 292], "highest_longitudinal_frequency_at_gamma_cm-1": 294, "frequencies_at_zone_boundary_cm-1": {"A": [-14, -14, 29, 119, 119, 174, 239, 239, 294], "L": [76, 104, 106, 133, 153, 164, 235, 241, 257], "M": [78, 102, 108, 132, 149, 164, 235, 242, 257]}, "dispersion_cm-1": {"(ζ, 0, 0)": {"ζ = 0": [0, 0, 0, 118, 118, 176, 239, 249, 292], "ζ = 1/24*": [-1, 12, 19, 118, 119, 176, 239, 249, 291], "ζ = 1/8*": [15, 33, 54, 120, 129, 172, 240, 248, 287], "ζ = 1/4": [49, 59, 95, 126, 145, 163, 240, 245, 275], "ζ = 3/8*": [73, 84, 109, 130, 151, 161, 237, 243, 263], "ζ = 1/2": [78, 102, 108, 132, 149, 164, 235, 242, 257]}, "(ζ, ζ, 0)": {"ζ = 0": [0, 0, 0, 118, 118, 176, 239, 249, 292], "ζ = 1/6*": [58, 74, 94, 130, 147, 160, 236, 248, 271], "ζ = 1/4": [83, 92, 104, 142, 149, 157, 227, 253, 257], "ζ = 1/3*": [67, 104, 119, 141, 151, 152, 222, 252, 256], "ζ = 1/2": [78, 102, 108, 132, 149, 164, 235, 242, 257]}, "(0, 0, ζ)": {"ζ = 0": [0, 0, 0, 118, 118, 176, 239, 239, 294], "ζ = 1/8*": [-5, -5, 11, 118, 118, 176, 239, 239, 294], "ζ = 1/4*": [-10, -10, 21, 118, 118, 175, 239, 239, 294], "ζ = 3/8*": [-13, -13, 27, 119, 119, 175, 239, 239, 294], "ζ = 1/2": [-14, -14, 29, 119, 119, 174, 239, 239, 294]}}, "density_of_states": {"bin_width_cm-1": 20, "percent_of_modes": [1, 2, 3, 9, 9, 9, 10, 18, 5, 0, 0, 10, 16, 5, 2], "percent_imaginary": 0.1}, "mean_frequency_cm-1": null, "zero_point_energy_meV_per_atom": null, "vibrational_entropy_J_per_K_mol_atoms": null, "isochoric_heat_capacity_J_per_K_mol_atoms": null}, "measured": ["Measured on MoTe2 (P63/mmc): highest zone-centre phonon 290 cm⁻¹ (micro-Raman)."], "structure": {"cell": {"a": 3.537, "c": 7.83}, "sites": [["Mo", "1a", 0, 0, 0], ["Te", "2h", "1/3", "2/3", 0.2294]], "relaxed_in": "r²SCAN+rVV10", "starting_structure": "a calculated one from the Alexandria database"}, "ground_state": {"method": "r²SCAN+rVV10", "program": "our DFT code", "energy_above_hull_meV_per_atom": 34, "magnetic_order": "none"}, "notes_on_the_results": {"notes": ["There are imaginary modes at 1 of the 8 wavevectors that were calculated. The lowest calculated mode is 14i cm⁻¹ at A. It has 73% of its kinetic energy on Te and 27% on Mo, and moves the atoms mostly perpendicular to c. So the crystal would probably distort at 0 K, unless zero-point motion prevents it. Heat can make such a structure stable, which harmonic phonons can't show.", "The sums over the modes don't count as values, since they need every mode to be real. With every imaginary mode taken as a real one of the same size, the sums over the zone give a mean frequency of 158 cm⁻¹, a zero-point energy of 29.5 meV per atom, and at 298 K an entropy of 35.6 and a heat capacity of 23.6 J/(K·mol of atoms). The lowest gap in the spectrum runs from 176 to 221 cm⁻¹.", "The remaining notes are on the crystal's structure and ground state.", "The crystal lies 34 meV per atom above another structure of this formula, a measured one (COD 9009147) in space group P6_3/mmc."]}, "run_times": {"this_property": ["Our DFT code, r²SCAN+rVV10 single point, 5 runs (3 atoms, 576 k-points): 13 to 33 s each on 4 vCPUs (AMD EPYC), summing to 2.4 min.", "Our DFT code, r²SCAN+rVV10 single point, 20 runs: from 13 s (6 atoms, 288 k-points) to 33 s (12 atoms, 144 k-points) on 16 vCPUs (AMD EPYC), summing to 7.0 min.", "Our DFT code, r²SCAN DFPT permittivity and Born charges with their ground state (3 atoms, 324 k-points, further k-points of its own for the field's response): 28 s on 4 vCPUs (AMD EPYC).", "phonopy, phonon spectrum and thermal properties from given force constants (3 atoms): 2 s on 4 vCPUs (AMD EPYC).", "phonopy, phonon density of states from given force constants (3 atoms): 2 s on 4 vCPUs (AMD EPYC).", "phonopy, phonon dispersion from given force constants (3 atoms): 2 s on 4 vCPUs (AMD EPYC).", "Together these used 2.1 vCPU-hours."]}}